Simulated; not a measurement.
{"formula": "Mg6NiCoO8", "space_group": "P4/mmm", "property": "orbital make-up of the electronic states", "method": {"name": "r²SCAN+U (U = 2.4 eV on Ni and 2.3 eV on Co), with Löwdin's projections of the states", "program": "our DFT code", "known_error": "In our tests on eleven compounds of Cr to Ni, VASP's U, which acts on other orbitals than our DFT code's, gave the d states 1 to 9 points more of the valence edge, in one made the lowest empty state another band's, and moved the d states' centre up by up to 0.4 eV and the anion's p down by up to 0.6 in the five where those were compared, while another choice of orbitals often changes a share by 10 to 60% of itself."}, "notes": ["Our DFT code projects the states on free atoms' orbitals, made orthogonal by Löwdin's method, and our own script averages over energy, so counts and shares are approximate.", "A shell's centre is the mean energy of the middle 80% of its filled states, over all its element's atoms, and its marks are the means around their 10% and 90% points. Its count includes its share of the bonds, so a formally empty shell has one too.", "What a shell has below the lowest energy that is counted, as in the 2s bands of N, O and F, is left out, so its count can be short.", "Energies are from the valence-band top, and states are counted down to −12 eV. A shell may have gaps between its marks, so its centre is a mean and needn't be a level. Weight in a distant band can pull a mark far out, and the centre too.", "The U lowers the filled states of the shell that it acts on and raises the empty ones, so these figures depend on its size.", "The shares of the highest filled and the lowest empty state are means over any states that are degenerate with them. Those within 0.3 eV can differ, since a flatter band nearby can outweigh that state.", "The rest of the states lies in shells that aren't named, such as most elements' outer s, or in no orbital, as between the atoms. Most metals' empty p shells aren't projected on, so their neighbours' counts and shares take in part of that weight.", "The remaining notes are on the crystal's structure and ground state.", "In our tests on oxides, the gap in r²SCAN with a U missed measured ones by 0.5 eV on average, and was about as often too wide as too narrow.", "r²SCAN+U can choose the wrong magnetic order, or give one to a crystal that really has none."], "caution": "The crystal's structure or ground state is in some doubt; see the notes after the results.", "structure": {"cell": {"a": 4.206, "c": 8.416}, "sites": [["Mg", "1a", 0, 0, 0], ["Mg", "1b", 0, 0, 0.5], ["Mg", "4i", 0, 0.5, 0.2488], ["Ni", "1c", 0.5, 0.5, 0], ["Co", "1d", 0.5, 0.5, 0.5], ["O", "2e", 0, 0.5, 0.5], ["O", "2f", 0, 0.5, 0], ["O", "2g", 0, 0, 0.2501], ["O", "2h", 0.5, 0.5, 0.2476]], "relaxed_in": "r²SCAN+U (U = 2.4 eV on Ni and 2.3 eV on Co)", "starting_structure": "a calculated one from the Materials Project"}, "values": {"filled_shells": {"Ni 3d": {"electrons_per_atom": 8.3, "centre_eV": -2.89, "lower_mark_eV": -5.4, "upper_mark_eV": -1.1}, "Co 3d": {"electrons_per_atom": 7.2, "centre_eV": -2.51, "lower_mark_eV": -5.3, "upper_mark_eV": -0.2}, "O 2p": {"electrons_per_atom": 5.5, "centre_eV": -3.03, "lower_mark_eV": -5.2, "upper_mark_eV": -1.3}}, "shares_within_0.3_eV_of_the_valence_band_top_percent": {"Co 3d": 67, "O 2p": 30, "Ni 3d": 1, "the rest": 2}, "shares_within_0.3_eV_of_the_conduction_band_bottom_percent": {"Co 3d": 75, "Ni 3d": 16, "O 2p": 5, "the rest": 3}, "shares_of_the_highest_filled_state_percent": {"Co 3d": 65, "O 2p": 33, "Ni 3d": 1, "the rest": 1}, "shares_of_the_lowest_empty_state_percent": {"Co 3d": 93, "O 2p": 4, "Ni 3d": 1, "the rest": 3}}, "ground_state": {"method": "r²SCAN+U", "program": "our DFT code", "energy_above_hull_meV_per_atom": 0, "magnetic_order": "antiferromagnetic"}, "notes_on_the_results": {"notes": ["The remaining notes are on the crystal's structure and ground state.", "The electrons with a U may settle in several states, and this is the lowest that a search found in this cell."]}, "run_times": {"this_property": ["Our DFT code, r²SCAN+U single point with density of states (32 atoms, 75 k-points, 700-point k-mesh for the density of states, spin-polarised): 87 s on 16 vCPUs (AMD EPYC)."]}}